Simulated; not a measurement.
{"formula": "Cr3RhP4", "space_group": "Pm", "property": "magnetic ground state among collinear orders", "method": {"name": "r²SCAN", "program": "dft", "known_error": "On metals of V to Ni other than oxides and halides in our tests, it told rightly whether a magnet has a net moment or is an antiferromagnet in 82 of 96, made strong magnets' net moments 14% too large on average, and gave moments to 13 of 22 that have no magnetic order. Its competing phases and elements may have used any of our builds. Put on one zero, their energies agreed within 0.13 meV per atom in nine of ten, but about one magnetic run in fifty ended in another state."}, "notes": ["The moments are spins alone, and a site's is that within a sphere whose radius is about 0.4 of its atom's shortest bond.", "A label such as Cr1 counts that element's sites, in the structure's order.", "The polarisation is averaged over about 0.1 eV.", "Moments that are too large can reverse the polarisation's sign, as they do in iron.", "r²SCAN puts the magnetic metals Cr, Fe and Co too low in energy beside many of their compounds, so one that has been made can seem unstable, most of all where that element is among its competing phases.", "In our tests r²SCAN made most magnetic metals' net moments too large, a few by over half. A weak moment can be several times too large, and even a large one may not be real."], "caution": "Some of these results are doubtful; see the notes after them.", "structure": {"cell": {"a": 5.345, "b": 3.447, "c": 5.954, "beta": 90.33}, "sites": [["Cr", "1a", 0, 0, 0], ["Cr", "1a", 0.5, 0, 0.0846], ["Cr", "1b", 0.5188, 0.5, 0.4892], ["Rh", "1b", 0.0168, 0.5, 0.586], ["P", "1a", 0.3163, 0, 0.715], ["P", "1a", 0.8147, 0, 0.3668], ["P", "1b", 0.2091, 0.5, 0.2111], ["P", "1b", 0.6937, 0.5, 0.8681]], "relaxed_in": "r²SCAN", "starting_structure": "a calculated one, made by putting other elements into a structure from the Materials Project or the Crystallography Open Database and relaxing it with the learned potential PET-OMat"}, "values": {"magnetic_order": "ferrimagnetic", "kind_of_order_is_decided_in_this_method": true, "net_moment_μB_per_formula_unit": 2.97, "magnetisation_T": 0.32, "site_moments_μB": {"Cr1": 2.38, "Cr2": -1.93, "Cr3": 2.4, "Rh": 0.11, "P1": -0.06, "P2": -0.09, "P3": -0.07, "P4": -0.06}, "spin_polarisation_at_fermi_level_percent": 58, "list_of_orders": [{"order": "parallel spins", "energy_meV_per_magnetic_atom": 0}, {"order": "spins opposed in none of the Cr1–Cr2 pairs at 2.76 Å, all of the Cr2–Cr3 pairs at 3.03 Å and none of the Cr1–Cr3 pairs at 4.32 Å", "energy_meV_per_magnetic_atom": 2.3}, {"order": "the ground state's order (spins opposed in all of the Cr1–Cr2 pairs at 2.76 Å, all of the Cr2–Cr3 pairs at 3.03 Å and none of the Cr1–Cr3 pairs at 4.32 Å)", "energy_meV_per_magnetic_atom": 11.9}]}, "ground_state": {"method": "r²SCAN", "program": "dft", "energy_above_hull_meV_per_atom": 46}, "notes_on_the_results": {"notes": ["By their coarse meshes of k-points, the list's energies can be several meV off.", "Spins are opposed in all of the Cr1–Cr2 pairs at 2.72 Å and in all of the Cr2–Cr3 pairs at 2.96 Å.", "This is the lowest state found from 30 collinear starts. The list's distances and energies, per Cr, are from rougher runs with fewer k-points, on the structure relaxed from parallel spins. With the two compared states relaxed and with the full k-points, this state lies 18.6 meV per Cr below parallel spins. The list leaves out further states, from +28 up.", "This order ends lower than in the list, after a relaxation that strains the crystal by up to 1.5% and shifts atoms by up to 0.09 Å."]}}